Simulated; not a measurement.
{"formula": "Sc4RhIr2", "space_group": "R-3m", "property": "orbital make-up of the electronic states", "method": {"name": "r²SCAN, with Löwdin's projections of the states", "program": "our DFT code", "known_error": "In our tests on 61 crystals, our DFT code and VASP agreed within 0.05 eV on a centre and 1 point on a share nine times in ten, but another choice of orbitals often changes a share by 10 to 60% of itself, and typically moves a centre by 0.1 eV, or by 0.3 for an early metal's d and 0.7 for a metal's p."}, "notes": ["Our DFT code projects the states on free atoms' orbitals, made orthogonal by Löwdin's method, and our own script averages over energy, so counts and shares are approximate.", "A shell's centre is the mean energy of the middle 80% of its filled states, over all its element's atoms, and its marks are the means around their 10% and 90% points. Its count includes its share of the bonds, so a formally empty shell has one too.", "Energies are from the Fermi level, and states are counted down to −12 eV, or −17 for Sc 3d. A shell may have gaps between its marks, so its centre is a mean and needn't be a level. Weight in a distant band can pull a mark far out, and the centre too.", "Densities of states are of both spins, and are converged to about 5%, except beside narrow peaks and in dips. Those at the Fermi level are averaged over about 0.1 eV, so beside a steep edge they take in its tail.", "The rest of the states lies in shells that aren't named, such as most elements' outer s, or in no orbital, as between the atoms. Most metals' empty p shells aren't projected on, so their neighbours' counts and shares take in part of that weight.", "The d shell of Sc is wide enough to take in part of the neighbours' states, so its weight in the filled states and at the Fermi level can be too high.", "These states are calculated without spin–orbit coupling, which would split Ir 5d."], "structure": {"cell": {"a": 4.514, "c": 22.103}, "sites": [["Sc", "6c", 0, 0, 0.1269], ["Sc", "6c", 0, 0, 0.3778], ["Rh", "3a", 0, 0, 0], ["Ir", "6c", 0, 0, 0.2511]], "relaxed_in": "r²SCAN", "starting_structure": "a calculated one from the Alexandria database"}, "values": {"filled_shells": {"Sc 3d": {"electrons_per_atom": 1.8, "centre_eV": -2.27, "lower_mark_eV": -4.1, "upper_mark_eV": -0.3}, "Rh 4d": {"electrons_per_atom": 8.5, "centre_eV": -2.55, "lower_mark_eV": -4.1, "upper_mark_eV": -1.3}, "Ir 5d": {"electrons_per_atom": 8.2, "centre_eV": -2.79, "lower_mark_eV": -3.8, "upper_mark_eV": -1.6}}, "states_at_the_fermi_level_per_eV_per_atom": 0.58, "mean_states_per_eV_per_atom_in_ranges_from_the_fermi_level": {"−1.5 to 0 eV": 0.62, "−0.3 to 0 eV": 0.52, "0 to 0.3 eV": 0.52, "0 to 1.5 eV": 0.51}, "shares_at_the_fermi_level_percent": {"Sc 3d": 63, "Ir 5d": 6, "Rh 4d": 2, "the rest": 29}, "states_at_the_fermi_level_per_eV_per_atom_of_its_element": {"Sc 3d": 0.64, "Rh 4d": 0.1, "Ir 5d": 0.12}}, "ground_state": {"method": "r²SCAN", "program": "our DFT code", "energy_above_hull_meV_per_atom": 6, "magnetic_order": "none"}, "notes_on_the_results": {"notes": ["Within 1.5 eV of the Fermi level the density of states, per eV and atom and averaged over about 0.1 eV, is highest (1.16) at −1.40 eV. Within 1.5 eV of the Fermi level it is lowest (0.26) at +0.95 eV."]}, "run_times": {"this_property": ["Our DFT code, r²SCAN single point with density of states (7 atoms, 9×9×9 k-mesh, 17×17×17 k-mesh for the density of states): 21 s on 16 vCPUs (AMD EPYC)."]}}